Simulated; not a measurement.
{"formula": "SbAs", "space_group": "R3m", "property": "the band gap as a Kohn–Sham gap plus an explicit derivative discontinuity", "method": {"name": "the GLLB-SC potential, starting from the crystal as relaxed in r²SCAN+rVV10", "program": "GPAW 26.7.0", "run_in": "GLLB-SC", "in_general": "Kuisma and colleagues' potential (2010) models exact exchange, and jumps when an electron is added. It runs self-consistently on the ground state's structure, in any antiferromagnetic order, without spin–orbit coupling. Against measured gaps (Tran and Blaha's list, 2017), at measured cells, ours err by 0.35 eV without bias for 29 common s–p semiconductors. They average 0.8 eV too high for 19 wide-gap insulators, and 0.9 too low for four copper(I) compounds. GPAW gives the levels and the discontinuity, and our own scripts find the band edges. Any check in JDFTx uses pseudopotentials from an atomic solver of our own, since it can't read GPAW's files.", "caveats": ["SbAs is usually described with Sb and As sharing the one site of arsenic's structure. This is an ordered model of it, in R3m."]}, "structure": {"cell": {"a": 4.056, "c": 10.891}, "sites": [["Sb", "3a", 0, 0, 0.232], ["As", "3a", 0, 0, 0.771]], "relaxed_in": "r²SCAN+rVV10", "starting_structure": "a guess, made by ordering Sb and As on the sites of arsenic's structure, in the cell of an entry of the Crystallography Open Database"}, "values": {"band_gap_in_GLLB-SC_in_eV": 0, "excess_of_the_least_direct_gap_over_the_band_gap_in_GLLB-SC_in_eV": null}, "notes_on_the_results": {"notes": ["Band gap in GLLB-SC, by GPAW, on the structure that r²SCAN+rVV10 gave: none, as the valence and conduction bands overlap, by at least 0.51 eV. The valence bands' top is at a point near k = (0.18, 0.01, 0.75), and the conduction bands' bottom at a point near k = (0.48, 0.03, 0.51). Here k is in the reciprocal axes of the conventional cell.", "With no gap between the Kohn–Sham levels, there is no derivative discontinuity to add.", "Band gap in r²SCAN+rVV10 itself, by our DFT code in the ground state: none, as the valence and conduction bands overlap, by at least 0.56 eV. The valence bands' top is at a point near k = (0.17, 0.01, 0.75), and the conduction bands' bottom at a point near k = (0.49, 0.02, 0.5)."]}, "run_times": {"this_calculation": ["GPAW, GLLB-SC ground state and band-edge search (2 atoms, 432 k-points): 70 s on 16 vCPUs (Intel Xeon)."]}}